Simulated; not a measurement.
{"formula": "BaNi3", "space_group": "P6_3/mmc", "property": "relaxed structure and formation energy", "method": {"name": "r²SCAN", "program": "dft", "known_error": "On alloys and other crystals with few anions or none in our tests, it missed measured formation enthalpies by 0.05 eV per atom and volumes by 1.5% on average. Its competing phases and elements may have used any of our builds. Put on one zero, their energies agreed within 0.13 meV per atom in nine of ten, but about one magnetic run in fifty ended in another state."}, "notes": ["A learned potential took the relaxation's first steps, and DFT finished it. No distortion of lower symmetry was looked for, except any that an order of spins or orbitals brings, so the crystal may be unstable against one.", "The hull is built from a list of measured and predicted phases of these elements, in the same method. Most of those were relaxed by a learned potential and then loosely by DFT, which in a few left the potential's cell as it was.", "In our tests the cohesive energies of 22 transition metals missed by 0.4 eV per atom on average, and a compound carries its elements' errors in proportion.", "The states at the Fermi level are averaged over about 0.1 eV.", "A label such as Ni1 counts that element's sites, in the structure's order.", "The formation energy is relative to bcc Ba and ferromagnetic fcc Ni."], "structure": {"cell": {"a": 4.085, "c": 10.624}, "sites": [["Ba", "2c", "1/3", "2/3", 0.25], ["Ni", "2a", 0, 0, 0], ["Ni", "4f", "1/3", "2/3", 0.5191]], "relaxed_in": "r²SCAN", "before_relaxation": {"source": "a calculated one from the Alexandria database", "space_group": "P6_3/mmc", "cell": {"a": 4.13, "c": 10.773}, "sites": [["Ba", "2c", "1/3", "2/3", 0.25], ["Ni", "2a", 0, 0, 0], ["Ni", "4f", "1/3", "2/3", 0.5232]]}}, "values": {"formation_energy_eV_per_atom": 0.021, "energy_above_hull_meV_per_atom": 32, "cohesive_energy_eV_per_atom": 3.98, "band_gap_eV": 0.0, "states_at_fermi_level_per_eV_per_atom": 0.87, "unenhanced_sommerfeld_coefficient_mJ_per_K2_per_mol_of_atoms": 2.05, "density_g_per_cm3": 6.78, "volume_Å3_per_atom": 19.19, "magnetic_order": "none", "dimensions_of_bonding": 3, "is_polar": false, "nearest_neighbours_Å": {"Ni–Ni": 2.37, "Ba–Ni": 2.86}, "neighbours": {"Ba": "14 Ni (2 at 2.86, 6 at 3.40 and 6 at 3.55 Å, the nearest two 180° apart)", "Ni1": "6 Ni at 2.37 Å and 6 Ba at 3.55 Å [distorted icosahedron]", "Ni2": "6 Ni (3 at 2.37 and 3 at 2.39 Å) and 4 Ba (1 at 2.86 and 3 at 3.40 Å)"}, "lowest_mixture_of_other_formulas": [{"formula": "Ba2Ni3", "space_group": "P-3m1", "share_of_atoms": 0.625, "formation_energy_eV_per_atom": -0.018, "structure_is_from": "OQMD"}, {"formula": "Ni", "share_of_atoms": 0.375}], "energy_above_that_mixture_meV_per_atom": 32}, "notes_on_the_results": {"notes": ["Another structure of this formula, one from Alexandria in space group R-3m, is level with the crystal, and has nearly the same volume.", "No lower state came from starting with parallel or opposed spins. The first, coarse run had moments, which died in the relaxation."]}, "run_times": {"relaxation_and_ground_state": ["The learned potential PET-OMat, first guess at the structure, which DFT may not use (8 atoms): 12 s on 4 vCPUs (AMD EPYC).", "r²SCAN single point, 9 runs: from 11 s (8 atoms, 324 k-points, light settings) to 64 s (16 atoms, 162 k-points, spin-polarised, light settings) on 4 vCPUs (AMD EPYC), summing to 3.3 min.", "r²SCAN single point (16 atoms, 200 k-points, spin-polarised, light settings): 24 s on 16 vCPUs (AMD EPYC).", "r²SCAN relaxation, 2 runs (8 atoms, 324 k-points, spin-polarised, 6 steps): 17 to 19 s each on 16 vCPUs (AMD EPYC).", "r²SCAN single point (16 atoms, 200 k-points, spin-polarised, light settings): 54 s on 16 vCPUs (AMD EPYC).", "r²SCAN single point with band energies (8 atoms, 400 k-points, bands at 138 k-points): 26 s on 4 vCPUs (AMD EPYC).", "Together these used 46 vCPU-minutes."]}}